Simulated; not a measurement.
{"formula": "Ti4CoSn", "space_group": "P4/mcc", "property": "magnetic ordering temperature, exchange couplings and magnons", "method": {"name": "r²SCAN linear response, with a classical Monte Carlo", "program": "The DFT code and UppASD 6.0.2"}, "notes": ["The spins are turned slightly, with all the electrons free to relax, and the energy is mapped on E = −Σ J e·e over pairs of unit vectors, so a positive J favours parallel spins.", "The model leaves out anisotropy, which can hold a collinear order against a small gain.", "The Curie–Weiss temperature is much rougher than an ordering temperature, and can have the wrong sign where couplings compete.", "A coupling's neighbours are the number of such pairs that an atom of its first site has, on average.", "The values leave out spin–orbit coupling.", "The remaining notes are on the crystal's structure and ground state.", "r²SCAN puts the magnetic metals Cr, Fe and Co too low in energy beside many of their compounds, so one that has been made can seem unstable, most of all where that element is among its competing phases."], "caution": "Some of these results are doubtful; see the notes after them.", "values": {"neel_temperature_K": null, "mean_field_temperature_K": null, "curie_weiss_temperature_K": 11, "model_keeps_the_order": false, "magnon_bandwidth_meV": null, "mean_spins_with_what_they_induce_μB": {"Ti": 0.51}, "chief_couplings": [{"pair": "Ti–Ti", "distance_Å": 2.79, "neighbours": 1, "spins": "parallel", "J_meV": 19.7}, {"pair": "Ti–Ti", "distance_Å": 3.02, "neighbours": 2, "spins": "opposed", "J_meV": -4.6}, {"pair": "Ti–Ti", "distance_Å": 3.13, "neighbours": 2, "spins": "opposed", "J_meV": -2.2}, {"pair": "Ti–Ti", "distance_Å": 3.13, "neighbours": 2, "spins": "parallel", "J_meV": -0.6}, {"pair": "Ti–Ti", "distance_Å": 3.5, "neighbours": 2, "spins": "opposed", "J_meV": -3.1}, {"pair": "Ti–Ti", "distance_Å": 3.6, "neighbours": 2, "spins": "opposed", "J_meV": -1.3}, {"pair": "Ti–Ti", "distance_Å": 4.27, "neighbours": 1, "spins": "parallel", "J_meV": 1.6}, {"pair": "Ti–Ti", "distance_Å": 6.13, "neighbours": 4, "spins": "opposed", "J_meV": 0.9}]}, "structure": {"cell": {"a": 6.202, "c": 5.34}, "sites": [["Ti", "8m", 0.1325, 0.3178, 0], ["Co", "2a", 0, 0, 0.25], ["Sn", "2c", 0.5, 0.5, 0.25]], "relaxed_in": "r²SCAN", "starting_structure": "a guess, made by putting other elements into a structure that a learned potential had relaxed, and scaling its cell"}, "ground_state": {"method": "r²SCAN", "program": "dft", "energy_above_hull_meV_per_atom": 215, "magnetic_order": "antiferromagnetic", "kind_of_order_is_decided_in_this_method": false}, "notes_on_the_results": {"notes": ["In this calculation it is a metal.", "All of one atom's couplings add up to: Ti +35.3 meV. In such a sum each counts as positive where it favours this order. The model fades them out between 12 and 24 Å, and each sum is of the faded ones, though the chief couplings are given whole. In the model, parallel spins lie 16 meV per spin above this order, with the structure held.", "Cooled in UppASD, the model ends in a spiral or canted state, 2.7 meV per spin below this order. That gain is 13.2% of the cooled state's energy. In that state the Ti–Ti pairs at 3.02 Å that are opposed in this order have a mean cosine of −0.19, and the Ti–Ti pairs at 6.13 Å that are opposed in this order have a mean cosine of −0.19.", "In a classical Monte Carlo (UppASD) the cooled state orders at 89 K, against 159 K in mean field. Since that state isn't the collinear order that was calculated, neither of its temperatures is given as a value. Couplings from small turns may not hold so far from the calculated order, so they suggest only that turning some spins would lower it. Moments this small change their size as they turn, which the model leaves out, so the temperatures may be wrong by a factor of two or more.", "The response is on a k-mesh of 432 points, with a smearing of 0.1 eV.", "A metal's distant couplings converge slowly. In our test on 142 metals of up to 16 atoms, by the force theorem, a k-mesh 1.5 times as fine, with the couplings faded out by 36 Å, changed the mean-field temperature by a median 1%. It changed those stiffnesses and magnon speeds that we would give as values by a median 3%, and one in ten by over 14%, and it reversed the order's stability against small turns in 9 of the metals.", "The remaining notes are on the crystal's structure and ground state.", "The magnetic order is undecided, since the lowest states are too close to rank with confidence. DFT often gives a metal weak moments that the real one lacks, so this one's may not be real."]}, "run_times": {"this_property": ["r²SCAN single point (12 atoms, 72 k-points, spin-polarised, light settings): 26 s on 4 vCPUs (Intel Xeon).", "r²SCAN single point with exchange couplings (12 atoms, 432 k-points, spin-polarised): 44 min on 16 vCPUs (Intel Xeon).", "UppASD, classical Heisenberg Monte Carlo temperature scan with the model's ground state (8 spins and 9,004 couplings per cell, supercells of some thousands of spins): 11 min on 4 vCPUs (AMD EPYC).", "Together these used 12 vCPU-hours."]}}